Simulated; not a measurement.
{"formula": "Ge(TeO3)2", "space_group": "P2_1/c", "property": "surface energy and band edges", "of": {"face": "(0 0 1)", "termination": "half a plane of O, with half a plane of Ge at 0.08 Å, half a plane of O at 0.17 Å and O at 0.73 Å beneath it as cut"}, "method": {"name": "r²SCAN on a slab, with HSE06 for the band edges that are marked so", "program": "dft", "known_error": "In our tests on ten faces, ionisation energies were on average 0.4 eV off in HSE06 and 0.8 in r²SCAN, and up to 1.1 and 1.7 too low (MgO), and seven faces' affinities 0.3 and 0.4 eV off on average, and up to 0.9 and 1.2; the surface energy is untested."}, "notes": ["The band edges are the crystal's own, and leave out the face's states in the gap.", "The cut isn't flat, but goes round some atoms.", "The cut breaks 5.3 Ge–O (1.88 to 1.90 Å) and 2.7 Te–O (1.90 Å) bonds per nm², for the two new faces together.", "The slab is bare and stoichiometric. A learned potential (PET-OMat) chose its cut and starting positions, from which r²SCAN relaxed it, with its middle held. A reconstruction may have been missed.", "The values leave out spin–orbit coupling.", "The remaining notes are on the crystal's structure and ground state.", "The gap in r²SCAN is typically 20 to 30% too narrow, by our tests."], "caution": "Some of these results are doubtful; see the notes after them.", "values": {"surface_energy_J_per_m2": 0.86, "ionisation_energy_eV": 7.92, "electron_affinity_eV": 3.44, "ionisation_energy_hse06_eV": 8.55, "electron_affinity_hse06_eV": 3.17, "gap_at_face_eV": 2.88, "filled_surface_states_above_valence_top_eV": 0.79, "empty_surface_states_below_conduction_bottom_eV": 0.81, "tensile_surface_stress_averaged_over_directions_N_per_m": -0.2, "outer_atoms_move_out_from_slab_middle_A": {"O": -0.13}}, "structure": {"cell": {"a": 5.248, "b": 7.131, "c": 8.951, "beta": 124.49}, "sites": [["Ge", "2a", 0, 0, 0], ["Te", "4e", 0.3001, 0.1566, 0.7804], ["O", "4e", 0.1867, 0.0877, 0.2384], ["O", "4e", 0.274, 0.7076, 0.588], ["O", "4e", 0.2884, 0.1475, 0.9888]], "relaxed_in": "r²SCAN", "starting_structure": "a measured one from the Crystallography Open Database", "slab": {"atoms": 108, "thickness_A": 22.1, "surface_cell": {"a": 5.25, "b": 14.26, "gamma": 90.0}}}, "ground_state": {"method": "r²SCAN", "program": "dft", "energy_above_hull_meV_per_atom": 0, "magnetic_order": "none"}, "notes_on_the_results": {"notes": ["Those states suggest that broken Ge–O bonds are left dangling, and a face that rebonds can have a far lower energy and other band edges.", "Another cut of this face gives 0.79 J/m²."]}, "run_times": {"this_property": ["The learned potential PET-OMat, first guess at the structure, which DFT may not use (18 atoms): 13 s on 4 vCPUs (AMD EPYC).", "The learned potential PET-OMat, screening and relaxations of candidate slabs, 3 runs (at most 128 atoms): from 2.3 min (1 face) to 12 min (13 faces) on 16 vCPUs (AMD EPYC), summing to 17 min.", "r²SCAN relaxation in a fixed cell, 8 runs (cell with vacuum): from 80 s (36 atoms, 12 k-points, 7 steps) to 36 min (108 atoms, 8 k-points, 10 steps) on 16 vCPUs, summing to 70 min.", "r²SCAN single point, 11 runs: from 10 s (36 atoms, 32 k-points) to 98 s (108 atoms, 8 k-points, cell with vacuum) on 16 vCPUs, summing to 8.7 min.", "r²SCAN single point, 5 runs: from 12 s (18 atoms, 40 k-points) to 33 s (36 atoms, 6 k-points, cell with vacuum) on 4 vCPUs, summing to 97 s.", "r²SCAN single point with band energies, 4 runs (cell with vacuum): from 3.1 min (72 atoms, 8 k-points, bands at 22 k-points) to 16 min (108 atoms, 8 k-points, bands at 22 k-points) on 16 vCPUs, summing to 27 min.", "r²SCAN single point with band energies, 2 runs (18 atoms, bands at 1 k-point): 7 s (24 k-points) and 8 s (36 k-points) on 4 vCPUs (AMD EPYC).", "HSE06 single point with band energies (18 atoms, 24 k-points, bands at 4 k-points): 51 s on 16 vCPUs (AMD EPYC).", "HSE06 single point, 4 runs (cell with vacuum): from 3.6 min (36 atoms, 6 k-points) to 60 min (54 atoms, 6 k-points) on 16 vCPUs (AMD EPYC), summing to 1.8 h.", "Together these used 61 vCPU-hours.", "These runs were for 4 cuts of its faces together."]}}